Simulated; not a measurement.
{"formula": "Gd3Mg3CuIn2", "space_group": "P-62m", "property": "magnetic ground state among collinear orders", "method": {"name": "r²SCAN", "program": "dft", "known_error": "On compounds whose moments are Gd's in our tests, it told rightly whether a magnet has a net moment or is an antiferromagnet in 74 of 88, and gave a net moment to 14 of the 68 antiferromagnets. Its competing phases and elements may have used any of our builds. Put on one zero, their energies agreed within 0.13 meV per atom in nine of ten, but about one magnetic run in fifty ended in another state."}, "notes": ["The moments are spins alone, and a site's is that within a sphere whose radius is about 0.4 of its atom's shortest bond.", "r²SCAN can choose the wrong magnetic order in a metal."], "caution": "Some of these results are doubtful; see the notes after them.", "values": {"magnetic_order": "antiferromagnetic", "kind_of_order_is_decided_in_this_method": true, "net_moment_μB_per_formula_unit": 0.0, "site_moments_μB": {"Gd": [7.2, -7.2]}, "list_of_orders": [{"order": "the ground state's order (spins opposed in 1/3 of the Gd–Gd pairs at 3.95 Å, all at 4.53 Å and 2/3 at 5.26 Å)", "energy_meV_per_magnetic_atom": -30}, {"order": "spins opposed in 2/3 of the Gd–Gd pairs at 3.95 Å, all at 4.53 Å and none at 5.26 Å", "energy_meV_per_magnetic_atom": -25}, {"order": "spins opposed in 2/3 of the Gd–Gd pairs at 3.95 Å, none at 4.53 Å and 2/3 at 5.26 Å", "energy_meV_per_magnetic_atom": -24}, {"order": "spins opposed in 1/3 of the Gd–Gd pairs at 3.95 Å, none at 4.53 Å and 2/3 at 5.26 Å", "energy_meV_per_magnetic_atom": -21}, {"order": "parallel spins", "energy_meV_per_magnetic_atom": 0}]}, "structure": {"cell": {"a": 7.509, "c": 4.532}, "sites": [["Gd", "3f", 0.4046, 0, 0], ["Mg", "3g", 0.7669, 0, 0.5], ["Cu", "1a", 0, 0, 0], ["In", "2d", "1/3", "2/3", 0.5]], "relaxed_in": "r²SCAN", "starting_structure": "a calculated one from the Open Quantum Materials Database"}, "ground_state": {"method": "r²SCAN", "program": "dft", "energy_above_hull_meV_per_atom": 4}, "notes_on_the_results": {"notes": ["By their coarse meshes of k-points, the list's energies can be several meV off.", "Spins are opposed in 1/3 of the Gd–Gd pairs at 3.95 Å and in all at 4.53 Å.", "This is the lowest state found from eight collinear starts. The list's distances and energies, per Gd, are from rougher runs with fewer k-points, on the structure relaxed from parallel spins. With the full k-points, and relaxed only where that promised a gain, this state lies 32 meV per Gd below parallel spins. Relaxing this order promised next to no gain, so its structure is the one to which the parallel start relaxed. The list leaves out further states, from −17.8 up."]}}